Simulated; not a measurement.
{"series": "the step X–H → bare X + H in a nearby bond, in a cell of charge −1 (X is the site's own atom), at the dangling bonds in a stack of GeO₂ on Ge(001)", "what_changes": "the site", "about": "These values are gathered from the members' own records, and the series may have further members that aren't given here. A pair of members is compared in the methods that have both. The methods disagree on it if two put it in opposite orders, each by more than any stated margin, and it's otherwise too close to tell if one is within that margin. Signs are counted likewise. A percentage is null where the mean size is within the margin. Agreement between methods doesn't show that they're right.", "quantities": [{"quantity": "the reverse barrier, in eV", "methods_and_checks": ["Plane-wave PAW DFT, with waves that fade out about a cutoff of 510 eV and end at 561, the one k-point (¼, ¼, ¼) and 0.01 eV of Gaussian smearing. A learned potential proposed each route, and r²SCAN and HSE06 each relaxed its ends and its elastic band, unless a member's note says otherwise. The other hybrids are single points on HSE06's path, and the other functionals on r²SCAN's. Each member has its own lowest route, so the partner atoms can differ, as well as what the series changes. A route has a start and an end. Each is this route's own local minimum, with the reactants or the products side by side, and their lowest form can lie well under it. Against 10 measured activation energies of H₂'s reaction with dangling bonds and of the H's loss, with zero-point terms, HSE06 was 0.35 eV off on average (16% of their size). That missed our marks, but beat predicting no change between like cases. The others' mean misses were: HISS 0.36 eV (17%), r²SCAN 0.39 eV (18%). At the Si and Ge of a channel, its barriers counted from H₂ in the gas were on average 0.33 eV too low (21%), and its energies to free an H atom 0.48 eV too high (18%). Some of the measured barriers count from H₂ dissolved in the oxide, which could move that first error by 0.1 eV (6%) either way. Those are all in Si, SiGe, SiC or SiO₂, and no other material's, passivant's or step's energy was checked. For GeO₂ on Ge(001), the HSE06 barrier for holes from Ge into amorphous GeO₂, as a mean over its interfaces, is 0.64 eV (16%) under the median of 3 laboratories' measurements, which span 0.9 eV. "], "members": [{"member": "a dangling bond on Ge, backed by three Ge, at H102, 1.5 Å into the Ge from interface 2, Ge(001) under GeO₂", "note": "In HSE06 and r²SCAN H194 ends on Ge3 alone, and not midway in a bond. In r²SCAN another route's end, with the products placed otherwise, lies 0.48 eV under this one's, so the barrier from there is that much higher.", "HSE06": 0.28, "HISS": 0.31, "r²SCAN": 0.31}, {"member": "a dangling bond on Ge, backed by two Ge and one O, at H99, 0.9 Å into the Ge from interface 1, Ge(001) under GeO₂", "note": "In r²SCAN the path passes a well of at least 0.23 eV, so it is more than one step, and only one of its tops was climbed. The hybrids' values are single points on r²SCAN's path. In HSE06, HISS and r²SCAN throughout the step a carrier stays in the stack's own bands, or on atoms further from the site, so the reacting atoms have another charge than the cell's, and the energies have no correction.", "HSE06": 0.66, "HISS": 0.74, "r²SCAN": 0.67}], "agreement": {"margin": 0.05, "all methods": {"on_each_member's_sign": {"agree": 2, "disagree": 0}, "on_each_pair's_order": {"agree": 1, "disagree": 0}}, "HISS against HSE06": {"on_each_member's_sign": {"agree": 2, "disagree": 0}, "on_each_pair's_order": {"agree": 1, "disagree": 0}, "mean_difference": 0.055, "mean_absolute_difference_as_percent_of_the_mean_size": 11.7, "mean_absolute_difference_in_changes_between_members_as_percent_of_their_mean_size": 13.2}, "r²SCAN against HSE06": {"on_each_member's_sign": {"agree": 2, "disagree": 0}, "on_each_pair's_order": {"agree": 1, "disagree": 0}, "mean_difference": 0.02, "mean_absolute_difference_as_percent_of_the_mean_size": 4.3, "mean_absolute_difference_in_changes_between_members_as_percent_of_their_mean_size": 5.3}}}]}